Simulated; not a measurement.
{"material": "amorphous Ti₃₈Si₃₄Ge₂₈ oxide", "family": "optical oxide films and glasses", "design": {"base": "Si", "second": "Ge", "second_percent": 28, "third": "Ti", "third_percent": 38, "fourth": null, "fourth_percent": 0}, "nominal_atomic_percent": {"Ge": 9.33, "O": 66.67, "Si": 11.33, "Ti": 12.67}, "method": "One cell of this glass, which learned potentials quenched from the melt and DFT then relaxed. One cell's values scatter about the glass's. Springs kept the hot anions from pairing. So fast a quench leaves more disorder than a real glass has, and the composition may really crystallise or unmix. VASP then calculated the cells in r²SCAN+rVV10 at one k-point, without spin. A cell counts as relaxed if no force is over 0.15 eV/Å. A learned potential proposes how the ions follow a strain or a field, and directions in which it slides are pinned. That can leave one cell's modulus a fifth too high. The moduli are Voigt's averages, an upper bound. Neighbours are counted within 1.32 times the cation's usual distance to its three nearest anions, and their means are over the cations. The mean bond length averages each kind of bond's median. The formation energy is from the elements' crystals and molecules, whose runs had their own cutoff and k-meshes, with no correction. The electrons' responses are plain r²SCAN's. The spectrum is of independent electrons on a finer mesh, with the empty bands raised by HSE06's shift. Tauc's line is fitted where α is 30,000 to 200,000 per cm, and no gap is given where it ends well below the cells' lowest transitions. The index is at 633 nm, from ε∞ in a finite field, with that spectrum's dispersion.", "check_against_measurements": {"summary": "Against measurements on dense films and bulk glasses of oxides and oxynitrides, this method's mean error, and its root-mean-square error in a change, were: density 1% low and 5% (45 cases); Young's modulus 18% low and 21% (29 cases); index 1% high and 3% (34 cases); dielectric constant κ 3% low and 37% (76 cases); Tauc gap 13% low and 23% (31 cases, and 1 with no value). Over amorphous materials of all sorts, they were 1% high and 2% for 50 bond lengths, and 1% high and 13% for 53 coordination numbers. No formation energy or thermal conductivity was compared.", "properties": {"density": {"bar": "met", "least_change_taken_as_resolved": "12%"}, "Young's modulus": {"bar": "missed, with an error in a change of 21% (23% among films), against a bar of 11% and 64% for predicting no change", "least_change_taken_as_resolved": "26%"}, "refractive index": {"bar": "missed, with an error in a change of 4.1% among films, against a bar of 3.5% and 19% for predicting no change", "least_change_taken_as_resolved": "7%"}, "dielectric constant κ": {"bar": "missed, with an error in a change of 37% (45% among films), against a bar of 15% and 90% for predicting no change", "least_change_taken_as_resolved": "57%"}, "Tauc gap": {"bar": "missed, with an error in a change of 23%, against a bar of 9% and 39% for predicting no change", "least_change_taken_as_resolved": "26%"}, "mean bond length": {"bar": "missed, with an error in a change of 2.7% among films, against a bar of 2% and 22% for predicting no change", "least_change_taken_as_resolved": "4%"}, "mean coordination number": {"bar": "missed, with an error in a change of 13% (15% among films), against a bar of 10% and 69% for predicting no change", "least_change_taken_as_resolved": "17%"}}}, "atoms_in_the_cell": {"Ge": 9, "O": 64, "Si": 11, "Ti": 12}, "density_g_per_cm3": 3.341, "youngs_modulus_gpa": 69.604, "mean_coordination": 4.562, "mean_bond_length_angstrom": 1.786, "formation_energy_ev_per_atom": -2.698, "static_dielectric_constant": 8.743, "refractive_index": 1.83, "tauc_gap_ev": 4.602, "bulk_modulus_gpa": 45.597, "shear_modulus_gpa": 27.94, "electronic_dielectric_constant": 3.238, "hse06_gap_between_levels_at_gamma_ev": 3.908, "failures": [], "structure_from_the_learned_potential": {"cubic_cell_side_angstrom": 10.969, "positions_angstrom": {"Ge": [[8.14, 9.335, 1.174], [5.188, 1.044, 8.763], [6.382, 1.26, 4.197], [8.526, 6.48, 10.324], [2.11, 5.766, 3.151], [0.109, 3.635, 4.315], [0.987, 8.143, 6.517], [6.091, 2.896, 6.564], [5.279, 5.072, 2.408]], "O": [[4.182, 5.521, 5.509], [9.565, 4.299, 4.873], [10.834, 3.241, 10.908], [4.943, 4.303, 10.495], [9.323, 9.607, 5.53], [2.381, 3.55, 0.427], [7.207, 1.349, 2.694], [6.895, 1.381, 9.014], [0.407, 2.416, 5.519], [0.715, 5.85, 2.072], [7.243, 0.275, 5.307], [3.552, 4.92, 2.643], [4.694, 9.824, 6.878], [9.196, 6.916, 8.794], [0.908, 2.41, 8.508], [2.64, 7.39, 3.482], [7.242, 9.389, 7.146], [2.445, 0.587, 6.597], [8.84, 0.475, 7.411], [10.436, 10.637, 3.06], [9.368, 10.379, 0.569], [6.722, 9.679, 0.273], [10.671, 4.705, 8.596], [0.752, 8.708, 4.793], [5.398, 7.354, 7.286], [7.461, 5.9, 5.84], [1.927, 9.785, 2.417], [4.58, 10.304, 1.597], [2.806, 8.61, 9.176], [0.76, 0.868, 0.803], [1.423, 4.807, 4.446], [5.159, 1.364, 6.963], [6.324, 5.621, 3.697], [0.566, 9.21, 7.873], [8.53, 7.627, 0.715], [4.697, 0.743, 4.129], [3.114, 5.561, 8.006], [0.777, 7.031, 9.323], [10.936, 6.713, 6.803], [5.945, 8.22, 5.055], [10.661, 8.361, 2.104], [2.872, 3.388, 6.504], [7.049, 5.703, 9.979], [2.093, 1.539, 3.191], [2.664, 7.803, 6.627], [5.259, 4.166, 7.356], [3.159, 9.836, 4.485], [9.313, 2.469, 9.067], [3.34, 1.438, 1.176], [7.738, 2.852, 7.051], [3.929, 2.112, 9.294], [4.664, 6.885, 9.785], [5.633, 6.213, 1.163], [9.725, 5.526, 0.248], [5.888, 1.347, 0.449], [8.826, 5.03, 2.458], [0.722, 9.358, 10.629], [5.638, 3.389, 1.935], [4.879, 10.609, 9.756], [10.893, 3.142, 2.594], [9.451, 7.011, 3.825], [6.176, 2.898, 4.825], [8.077, 9.25, 2.896], [8.112, 2.914, 0.842]], "Si": [[5.52, 5.802, 10.547], [5.875, 8.749, 6.597], [8.221, 1.766, 8.162], [2.058, 8.865, 3.769], [3.769, 4.686, 6.842], [8.219, 10.412, 6.332], [1.2, 8.632, 9.301], [10.661, 6.303, 8.363], [6.76, 2.297, 1.449], [10.721, 3.233, 9.284], [5.465, 10.677, 0.319]], "Ti": [[3.878, 10.96, 5.771], [9.749, 9.218, 3.765], [3.288, 0.229, 2.651], [8.437, 5.564, 4.283], [9.628, 3.836, 1.226], [0.114, 10.18, 1.208], [3.94, 2.859, 0.008], [10.049, 6.675, 1.989], [3.681, 7.309, 8.255], [5.804, 6.413, 5.394], [1.54, 2.248, 1.546], [1.597, 2.191, 6.851]]}}, "structure_relaxed_by_dft": {"cubic_cell_side_angstrom": 10.837, "positions_angstrom": {"Ge": [[7.995, 9.253, 1.22], [5.109, 0.628, 8.413], [6.407, 1.217, 4.138], [8.388, 6.463, 10.163], [2.086, 5.712, 3.121], [0.096, 3.562, 4.257], [1.004, 8.116, 6.472], [6.076, 2.998, 6.467], [5.212, 4.937, 2.463]], "O": [[3.863, 5.695, 5.194], [9.429, 4.206, 4.881], [10.793, 3.25, 10.798], [5.231, 3.918, 10.384], [9.239, 9.379, 5.561], [2.464, 3.501, 0.07], [7.165, 1.167, 2.586], [6.817, 0.922, 8.807], [0.406, 2.305, 5.432], [0.686, 5.749, 2.017], [6.988, 10.795, 5.178], [3.463, 4.813, 2.512], [4.78, 9.973, 7.139], [9.148, 6.912, 8.68], [0.956, 2.382, 8.378], [2.597, 7.367, 3.293], [7.234, 9.241, 7.251], [2.468, 0.512, 6.387], [8.712, 0.658, 7.058], [10.242, 10.586, 3.089], [9.176, 10.363, 0.632], [6.587, 9.498, 0.28], [10.453, 4.603, 8.456], [0.818, 8.702, 4.759], [5.237, 7.318, 7.539], [7.39, 5.923, 5.856], [1.882, 9.856, 2.454], [4.584, 10.254, 1.733], [2.776, 8.522, 9.214], [0.712, 0.914, 0.738], [1.353, 4.794, 4.431], [5.17, 1.472, 6.683], [6.187, 5.581, 3.778], [0.537, 9.147, 7.85], [8.467, 7.575, 0.718], [4.632, 0.975, 4.07], [2.868, 5.407, 7.719], [0.866, 6.892, 9.168], [0.015, 6.645, 6.677], [5.724, 8.162, 5.289], [10.564, 8.301, 2.156], [2.899, 3.27, 6.178], [6.868, 5.853, 9.677], [2.161, 1.835, 3.012], [2.693, 7.831, 6.638], [5.189, 4.463, 6.779], [3.311, 9.7, 4.41], [9.253, 2.25, 9.063], [3.244, 1.366, 0.946], [7.484, 3.05, 7.447], [3.912, 1.88, 8.845], [4.256, 6.355, 9.829], [5.718, 5.948, 1.156], [9.544, 5.457, 0.222], [5.788, 1.341, 0.394], [8.675, 4.974, 2.46], [0.6, 9.188, 10.59], [5.664, 3.255, 2.192], [4.673, 10.378, 9.746], [10.726, 3.1, 2.538], [9.385, 6.904, 3.832], [6.611, 2.837, 4.8], [7.954, 9.075, 2.941], [7.989, 2.888, 0.786]], "Si": [[5.46, 5.52, 10.433], [5.785, 8.67, 6.841], [8.08, 1.695, 8.135], [2.102, 8.832, 3.715], [3.54, 4.722, 6.455], [8.1, 10.228, 6.266], [1.159, 8.534, 9.267], [10.558, 6.202, 8.225], [6.673, 2.232, 1.436], [10.604, 3.146, 9.176], [5.358, 10.537, 0.358]], "Ti": [[3.967, 0.047, 5.642], [9.634, 9.108, 3.774], [3.243, 0.404, 2.599], [8.318, 5.497, 4.312], [9.475, 3.812, 1.224], [0.055, 10.148, 1.256], [3.935, 2.613, 10.517], [9.913, 6.619, 1.986], [3.477, 7.098, 8.327], [5.657, 6.324, 5.476], [1.531, 2.37, 1.295], [1.633, 2.121, 6.72]]}}, "run_times": ["melt and quench on the learned potential PET-MAD-S 1.6 (with VASP's single points, to correct its pressure), 6 runs (96 to 99 atoms): 3,830 to 7,556 s each on 4 vCPUs (AMD EPYC, Intel Xeon).", "r²SCAN+rVV10 relaxation in VASP, 6 runs (96 to 99 atoms): 534 to 2,745 s each on 16 vCPUs (AMD EPYC, Intel Xeon).", "r²SCAN response to a field in VASP, 4 runs (96 to 99 atoms): 1,153 to 2,829 s each on 16 vCPUs (AMD EPYC, Intel Xeon).", "r²SCAN+rVV10 force constants in VASP, 4 runs (96 to 99 atoms): 999 to 1,407 s each on 16 vCPUs (AMD EPYC).", "r²SCAN+rVV10 elastic constants in VASP, 6 runs (96 to 99 atoms): 1,995 to 2,561 s each on 16 vCPUs (AMD EPYC, Intel Xeon).", "HSE06 levels in VASP, 4 runs (96 to 99 atoms): 240 to 453 s each on 16 vCPUs (AMD EPYC, Intel Xeon).", "r²SCAN optical spectrum in VASP, 4 runs (96 to 99 atoms): 808 to 1,225 s each on 16 vCPUs (AMD EPYC).", "r²SCAN response to a field in VASP (again, by damped steps, as the Born charges had missed their sum rule), 2 runs (96 atoms): 2,911 to 3,856 s each on 16 vCPUs (AMD EPYC, Intel Xeon)."]}